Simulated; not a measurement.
{"formula": "Sc3Co2Si2", "space_group": "Pbcm", "property": "magnetic ground state among collinear orders", "method": {"name": "r²SCAN", "program": "dft", "known_error": "On metals with no moment on V to Ni or in an f shell in our tests, it told rightly whether a magnet has a net moment or is an antiferromagnet in 4 of 7, gave moments to 7 of 18 that have no magnetic order, and made weak magnets' moments several times too large. Its competing phases and elements may have used any of our builds. Put on one zero, their energies agreed within 0.13 meV per atom in nine of ten, but about one magnetic run in fifty ended in another state."}, "notes": ["The moments are spins alone, and a site's is that within a sphere whose radius is about 0.4 of its atom's shortest bond.", "A label such as Sc1 counts that element's sites, in the structure's order.", "r²SCAN puts the magnetic metals Cr, Fe and Co too low in energy beside many of their compounds, so one that has been made can seem unstable, most of all where that element is among its competing phases."], "caution": "Some of these results are doubtful; see the notes after them.", "structure": {"cell": {"a": 5.212, "b": 7.234, "c": 11.924}, "sites": [["Sc", "4d", 0.1248, 0.2432, 0.25], ["Sc", "8e", 0.3588, 0.6035, 0.1009], ["Co", "8e", 0.1451, 0.5299, 0.5873], ["Si", "4c", 0.1139, 0.25, 0], ["Si", "4d", 0.3618, 0.8952, 0.25]], "relaxed_in": "r²SCAN", "starting_structure": "a calculated one from the Alexandria database"}, "values": {"magnetic_order": "ferromagnetic", "kind_of_order_is_decided_in_this_method": false, "net_moment_μB_per_formula_unit": 0.33, "magnetisation_T": 0.034, "site_moments_μB": {"Sc1": 0.05, "Sc2": 0.05}, "spin_polarisation_at_fermi_level_percent": -4, "list_of_orders": [{"order": "parallel spins", "energy_meV_per_magnetic_atom": -0.5}, {"order": "no moments", "energy_meV_per_magnetic_atom": 0}]}, "ground_state": {"method": "r²SCAN", "program": "dft", "energy_above_hull_meV_per_atom": 42}, "notes_on_the_results": {"notes": ["By their coarse meshes of k-points, the list's energies can be several meV off.", "The polarisation is averaged over about 0.1 eV, and is negative since it favours the minority spin.", "The magnetic order is undecided, since the lowest states are too close to rank with confidence. One of them has no moments, and the values are for another. DFT often gives a metal weak moments that the real one lacks, so this one's may not be real.", "No state is clearly lower than this one, of those found from seven collinear starts. The list's distances and energies, per Sc, are from rougher runs with fewer k-points, on the structure relaxed from parallel spins. With the full k-points, and relaxed only where that promised a gain, the best other state lies 0.5 meV per Sc higher. One rougher run, whose opposed spins are slight within the atomic spheres, ended 0.2 meV per Sc above parallel spins, and isn't counted among the other states."]}}